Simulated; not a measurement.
{"subject": "A step of wet etching: the B–O bond of B(OH)₂–OSi(OH)₃, attacked in water by water, with 3 further water molecules", "context": "The cluster is a free molecule that stands for one site of borosilicate glass, with no lattice to hold it. The etchant is met in rinses and every aqueous bath. Clusters and etchants are crossed systematically, so this needn't be a workable etch, and one step's rate isn't a film's etch rate.", "cluster_smiles": "O[Si](O)(O)[O:2][B:1](O)O", "etchant_smiles": "[OH2:3]", "numbered_atoms": "1 is the centre, 2 leaves it, and 3 or an atom like it attacks. Protons on N, O, S and halogens are free to move, so the names are of the starting forms.", "total_charge": 0, "method": {"search": "A learned potential (OrbMol-v2), with a correction for the solvent that we fitted to DFT, searched at random for the complexes, intermediates and saddles, with protons passing directly or by way of the other molecules. It kept only paths on which the named etchant breaks the named bond, though a water may bind the centre too, and which leave the cluster's other bonds whole. So an attack by another of the molecules, on another bond or on a capping group may be faster. Most of that search ran on a quicker network that we taught to copy the potential, which then refined the lowest. All structures are closed shells, so no path by way of radicals, or of the solid's own electrons and holes, was searched.", "structures_and_vibrations": "B3LYP-D4 in PySCF, in a C-PCM continuum of water with SMD's radii (but at least 2 Å for metals), then converged the lowest candidates, followed each saddle downhill to both its ends by relaxations in short steps, and gave the vibrations, by differences of its forces. Its basis is def2-SVP on H to F, and def2-TZVP on heavier atoms without the main groups' f functions, with diffuse functions on N, chalcogens and halogens. Every structure, vibration and energy here is from DFT or beyond. ", "energies": "Final energies are single points by PySCF, in the def2-TZVPD basis with density fitting, in SMD's continuum of water at 25 °C, with SMD18's radii for Br and I and at least 2 Å for each metal. Elements past Kr have def2's scalar-relativistic core potentials, and there is no other relativity, no spin–orbit coupling and no counterpoise correction. The second continuum is C-PCM, with 1.2 times the van der Waals radii (1.32 Å for H, and at least 2.4 Å for metals) and no surface tensions. The values in a vacuum are on the same structures. There most ions with two or more negative charges don't bind their last electrons, which only the basis holds in. CCSD(T) is a composite estimate of its basis limit in a vacuum, with ωB97M-V's solvation energy added: Hartree–Fock in quadruple zeta, MP2's correlation extrapolated from triple and quadruple zeta (both by PySCF), and Psi4's DLPNO-CCSD(T) less its local MP2 in triple zeta, with its normal cut-offs, but for a tight one on pairs and looser ones on triples. The bases are jun-cc-pV(n+d)Z for H, B to F and Al to Cl, cc-pwCVnZ for the d block, and aug-cc-pwCVnZ less its highest diffuse shell for the heavier p block, with core potentials from Cu on. The d block's outer cores and the heavier p block's d shells are correlated, and other cores are frozen. On 14 small reactions of ours, the local approximation was 0.014 eV (0.6% of their mean size) from canonical CCSD(T) on average, and at most 0.04 eV (3%), and bound every complex a little too weakly.", "charges_and_bond_orders": "Charges, Wiberg's bond orders (both in intrinsic atomic orbitals) and frontier levels are ωB97M-V's in SMD. Atoms are numbered by their lines in that point's own structure, and angles are in degrees.", "free_energies": "A free energy adds to each method's energy the zero-point and thermal terms of a rigid rotor and harmonic oscillator, with Grimme's free-rotor entropy for soft modes, at 1 mol/L. Each state is the lowest arrangement that was found for it, with no symmetry number or entropy of conformers, so values are for one bond. Changes of conformer and of hydrogen bonds, the moves of protons away from an intermediate's centre or within the reactants' and products' complexes, and a metal's uptake of water are all taken to be fast.", "barriers_and_rates": "The barrier is the largest rise in free energy along the path, from the separate reactants, their complex, or any intermediate that is reached before that rise's top. B3LYP-D4, with estimated thermal terms, judges which minima off the path are so reached. But where such a minimum seemed deep enough to raise the barrier, and its way in lay within about 30 kJ/mol of that top, ωB97M-V at 25 °C settles it for all methods. Every method's barrier is along the path that is lowest by ωB97M-V, which needn't be its own lowest. Rates are Eyring's, with no tunnelling or recrossing. The continuum is that of pure water at 25 °C at every temperature, which is a rough stand-in for a hot or concentrated bath, and its own entropy is counted in the energy. Bringing molecules together costs a gas's entropy here, so a barrier from the separate reactants probably grows too fast with temperature, by roughly 15 kJ/mol in 100 K, and these rates give no reliable activation energy."}, "known_errors": "These calculations missed their check against measurements, in every method. On 31 measured rates of molecules in water, ωB97M-V's barriers are 13 kJ/mol (17%) off on average, which is over a hundredfold in rate. It orders 49 of 53 clearly different pairs of molecules' rates rightly, but its differences are about as far off as the measured ones are large. Against 19 etch rates of Si, Ge and their compounds, each taken as one site's barrier, it's 27 kJ/mol (30%) off, and orders only 16 of 21 clear pairs rightly, so it doesn't predict selectivities. Its 22 activation energies are 30 kJ/mol (51%) too low on average. No molecule tested an oxidation, fluoride's attack on Si, or any bond of Si or Ge but Si–O, and nothing tested HfO₂, ZrO₂, a low-k film or any III–V compound but AlN. For four reactions of fluoroborates, ωB97M-V's barriers are 16 kJ/mol (17%) off on average. In our own tests, three new searches in place of the one, with an earlier and less thorough way of following them up, moved 102 barriers by 4 kJ/mol (6%) on average, 13 of them by over 10, and by at most 26. Converging and vibrating the structures again in a triple-zeta basis on every atom moved 21 smaller cases' barriers by 1.2 kJ/mol (1.4%) on average, and by at most 4. The forces leave out the grid's response. Adding it, on a finer grid, moved 34 structures' free energies by 0.3 kJ/mol on average (0.4% of a typical barrier), and by at most 3.", "separate_reactants": {"about": "The zero of every level is the cluster alone at 1 mol/L, and the etchant together with its waters at 13.8 mol/L, which is pure water's 55.3 shared among such clusters, each in the continuum.", "cluster": {"centre": "B2", "centre's_charge": 0.99, "centre's_neighbours": [{"atoms": "B2–O4", "group": "O(Si), which leaves", "length_ang": 1.375, "bond_order": 0.94, "charge": -0.89, "hydrogen_bonds_accepted": 0}, {"atoms": "B2–O1", "group": "OH", "length_ang": 1.367, "bond_order": 1.01, "charge": -0.75, "hydrogen_bonds_accepted": 0, "angle_from_the_leaving_atom": 121}, {"atoms": "B2–O3", "group": "OH", "length_ang": 1.369, "bond_order": 1.0, "charge": -0.75, "hydrogen_bonds_accepted": 0, "angle_from_the_leaving_atom": 119}], "highest_filled_eV": -11.565, "lowest_empty_eV": 0.49}, "etchant_with_its_waters": {"molecules": "4 H₂O", "highest_filled_eV": -11.552}}, "mechanism": "associative: the centre takes a new group, and the bond breaks afterwards", "lowest_path_found": [{"point": "the reactants' complex", "molecules": "BSiH₅O₆ + 4 H₂O", "free_energy_at_25_C_kJ_per_mol": {"ωB97M-V": 7.8, "PBE0-D3(BJ)": 3.1, "r²SCAN-D4": 2.4, "LC-ωPBE-D3(BJ)": 9.9, "CCSD(T)": 9.2, "ωB97M-V in C-PCM": 7.2}, "energy_without_thermal_terms_by_ωB97M-V_kJ_per_mol": -47.9, "centre": "B6", "centre's_charge": 0.97, "centre's_neighbours": [{"atoms": "B6–O5", "group": "O(Si), which leaves", "length_ang": 1.367, "bond_order": 0.96, "charge": -0.87, "hydrogen_bonds_accepted": 0}, {"atoms": "B6–O7", "group": "OH", "length_ang": 1.362, "bond_order": 1.04, "charge": -0.76, "hydrogen_bonds_accepted": 0, "angle_from_the_leaving_atom": 125}, {"atoms": "B6–O8", "group": "OH", "length_ang": 1.382, "bond_order": 0.96, "charge": -0.72, "hydrogen_bonds_accepted": 1, "angle_from_the_leaving_atom": 116}]}, {"point": "saddle 1", "what": "Between the two ends of its descents, B6–O12 forms.", "unstable_mode_per_cm": "230i", "that_mode_mostly_changes": ["B6–O12"], "free_energy_at_25_C_kJ_per_mol": {"ωB97M-V": 38.0, "PBE0-D3(BJ)": 39.5, "r²SCAN-D4": 34.1, "LC-ωPBE-D3(BJ)": 43.6, "CCSD(T)": 44.6, "ωB97M-V in C-PCM": 36.6}, "energy_without_thermal_terms_by_ωB97M-V_kJ_per_mol": -22.4, "centre": "B6", "centre's_charge": 0.93, "centre's_neighbours": [{"atoms": "B6–O5", "group": "O(Si), which leaves", "length_ang": 1.395, "bond_order": 0.9, "charge": -0.88, "hydrogen_bonds_accepted": 0}, {"atoms": "B6–O7", "group": "OH", "length_ang": 1.395, "bond_order": 0.94, "charge": -0.77, "hydrogen_bonds_accepted": 0, "angle_from_the_leaving_atom": 118}, {"atoms": "B6–O8", "group": "OH", "length_ang": 1.405, "bond_order": 0.9, "charge": -0.74, "hydrogen_bonds_accepted": 1, "angle_from_the_leaving_atom": 117}, {"atoms": "B6–O12", "group": "OH₂", "length_ang": 2.007, "bond_order": 0.28, "charge": -0.71, "hydrogen_bonds_accepted": 0, "angle_from_the_leaving_atom": 101}]}, {"point": "intermediate 1", "what": "an adduct", "molecules": "BSiH₇O₇ + 3 H₂O", "free_energy_at_25_C_kJ_per_mol": {"ωB97M-V": 32.1, "PBE0-D3(BJ)": 28.7, "r²SCAN-D4": 25.2, "LC-ωPBE-D3(BJ)": 30.2, "CCSD(T)": 37.6, "ωB97M-V in C-PCM": 36.1}, "energy_without_thermal_terms_by_ωB97M-V_kJ_per_mol": -27.9, "centre": "B6", "centre's_charge": 0.9, "centre's_neighbours": [{"atoms": "B6–O5", "group": "O(Si), which leaves", "length_ang": 1.437, "bond_order": 0.81, "charge": -0.89, "hydrogen_bonds_accepted": 0}, {"atoms": "B6–O7", "group": "OH", "length_ang": 1.438, "bond_order": 0.86, "charge": -0.8, "hydrogen_bonds_accepted": 0, "angle_from_the_leaving_atom": 109}, {"atoms": "B6–O8", "group": "OH", "length_ang": 1.455, "bond_order": 0.8, "charge": -0.77, "hydrogen_bonds_accepted": 1, "angle_from_the_leaving_atom": 111}, {"atoms": "B6–O12", "group": "OH₂", "length_ang": 1.593, "bond_order": 0.55, "charge": -0.64, "hydrogen_bonds_accepted": 0, "angle_from_the_leaving_atom": 109}]}, {"point": "saddle 2", "what": "Between the two ends of its descents, H25 moves from O12 to O9.", "unstable_mode_per_cm": "498i", "that_mode_mostly_changes": ["O12–H25", "O9–H25"], "free_energy_at_25_C_kJ_per_mol": {"ωB97M-V": 46.8, "PBE0-D3(BJ)": 36.5, "r²SCAN-D4": 32.3, "LC-ωPBE-D3(BJ)": 40.7, "CCSD(T)": 55.5, "ωB97M-V in C-PCM": 50.0}, "energy_without_thermal_terms_by_ωB97M-V_kJ_per_mol": -7.2, "centre": "B6", "centre's_charge": 0.91, "centre's_neighbours": [{"atoms": "B6–O5", "group": "O(Si), which leaves", "length_ang": 1.463, "bond_order": 0.77, "charge": -0.91, "hydrogen_bonds_accepted": 0}, {"atoms": "B6–O7", "group": "OH", "length_ang": 1.452, "bond_order": 0.83, "charge": -0.82, "hydrogen_bonds_accepted": 0, "angle_from_the_leaving_atom": 111}, {"atoms": "B6–O8", "group": "OH", "length_ang": 1.477, "bond_order": 0.76, "charge": -0.78, "hydrogen_bonds_accepted": 1, "angle_from_the_leaving_atom": 113}, {"atoms": "B6–O12", "group": "OH", "length_ang": 1.513, "bond_order": 0.67, "charge": -0.68, "hydrogen_bonds_accepted": 1, "angle_from_the_leaving_atom": 107}], "other_changing_bonds": [{"atoms": "O9–H25", "length_ang": 1.182, "bond_order": 0.45}, {"atoms": "O12–H25", "length_ang": 1.235, "bond_order": 0.39}]}, {"point": "intermediate 2", "what": "an adduct", "molecules": "BSiH₆O₇⁻ + H₃O⁺ + 2 H₂O", "free_energy_at_25_C_kJ_per_mol": {"ωB97M-V": 45.3, "PBE0-D3(BJ)": 34.9, "r²SCAN-D4": 30.9, "LC-ωPBE-D3(BJ)": 39.4, "CCSD(T)": 54.1, "ωB97M-V in C-PCM": 48.0}, "energy_without_thermal_terms_by_ωB97M-V_kJ_per_mol": -9.8, "centre": "B6", "centre's_charge": 0.9, "centre's_neighbours": [{"atoms": "B6–O5", "group": "O(Si), which leaves", "length_ang": 1.468, "bond_order": 0.76, "charge": -0.91, "hydrogen_bonds_accepted": 0}, {"atoms": "B6–O7", "group": "OH", "length_ang": 1.453, "bond_order": 0.83, "charge": -0.82, "hydrogen_bonds_accepted": 0, "angle_from_the_leaving_atom": 111}, {"atoms": "B6–O8", "group": "OH", "length_ang": 1.471, "bond_order": 0.77, "charge": -0.77, "hydrogen_bonds_accepted": 1, "angle_from_the_leaving_atom": 114}, {"atoms": "B6–O12", "group": "OH", "length_ang": 1.512, "bond_order": 0.68, "charge": -0.71, "hydrogen_bonds_accepted": 1, "angle_from_the_leaving_atom": 105}], "imaginary_modes_counted_as_real_per_cm": ["24i"]}, {"point": "saddle 3", "what": "Between the two ends of its descents, B6–O5 breaks and H18 moves from O9 to O5.", "unstable_mode_per_cm": "570i", "that_mode_mostly_changes": ["O5–H18", "O9–H18"], "free_energy_at_25_C_kJ_per_mol": {"ωB97M-V": 55.4, "PBE0-D3(BJ)": 47.1, "r²SCAN-D4": 41.6, "LC-ωPBE-D3(BJ)": 50.3, "CCSD(T)": 64.5, "ωB97M-V in C-PCM": 59.0}, "energy_without_thermal_terms_by_ωB97M-V_kJ_per_mol": 4.7, "centre": "B6", "centre's_charge": 0.9, "centre's_neighbours": [{"atoms": "B6–O5", "group": "O(Si), which leaves", "length_ang": 1.575, "bond_order": 0.59, "charge": -0.83, "hydrogen_bonds_accepted": 1}, {"atoms": "B6–O7", "group": "OH", "length_ang": 1.465, "bond_order": 0.79, "charge": -0.78, "hydrogen_bonds_accepted": 1, "angle_from_the_leaving_atom": 108}, {"atoms": "B6–O8", "group": "OH", "length_ang": 1.441, "bond_order": 0.85, "charge": -0.81, "hydrogen_bonds_accepted": 0, "angle_from_the_leaving_atom": 107}, {"atoms": "B6–O10", "group": "OH", "length_ang": 1.454, "bond_order": 0.8, "charge": -0.76, "hydrogen_bonds_accepted": 1, "angle_from_the_leaving_atom": 105}], "other_changing_bonds": [{"atoms": "O5–H18", "length_ang": 1.217, "bond_order": 0.39}, {"atoms": "O9–H18", "length_ang": 1.198, "bond_order": 0.43}]}, {"point": "the products' complex", "molecules": "SiH₄O₄ + BH₃O₃ + 3 H₂O", "free_energy_at_25_C_kJ_per_mol": {"ωB97M-V": 14.0, "PBE0-D3(BJ)": 7.4, "r²SCAN-D4": 6.8, "LC-ωPBE-D3(BJ)": 15.2, "CCSD(T)": 16.4, "ωB97M-V in C-PCM": 13.8}, "energy_without_thermal_terms_by_ωB97M-V_kJ_per_mol": -43.0, "centre": "B6", "centre's_charge": 0.98, "centre's_neighbours": [{"atoms": "B6–O5", "group": "OH(Si), which leaves", "length_ang": 3.55, "bond_order": 0, "charge": -0.91, "hydrogen_bonds_accepted": 1}, {"atoms": "B6–O7", "group": "OH", "length_ang": 1.377, "bond_order": 0.97, "charge": -0.75, "hydrogen_bonds_accepted": 1}, {"atoms": "B6–O8", "group": "OH", "length_ang": 1.366, "bond_order": 1.02, "charge": -0.77, "hydrogen_bonds_accepted": 0}, {"atoms": "B6–O10", "group": "OH", "length_ang": 1.375, "bond_order": 0.99, "charge": -0.75, "hydrogen_bonds_accepted": 0}]}], "barrier": {"at_25_C_kJ_per_mol": {"ωB97M-V": 55.4, "PBE0-D3(BJ)": 47.1, "r²SCAN-D4": 41.6, "LC-ωPBE-D3(BJ)": 50.3, "CCSD(T)": 64.5, "ωB97M-V in C-PCM": 59.0}, "range_over_the_methods_kJ_per_mol": 22.9, "that_range_as_percent_of_ωB97M-V's_barrier": 41, "by_ωB97M-V_it_runs": "from the separate reactants to saddle 3", "its_parts_by_ωB97M-V_kJ_per_mol": {"energy_in_a_vacuum": 16.5, "the_continuum": -11.8, "zero_point_energy": 0.3, "thermal_enthalpy": -5.2, "minus_T_times_entropy": 55.6}, "the_same_rise_by_the_structures'_B3LYP-D4_kJ_per_mol": 45.2}, "rates": [{"celsius": 25, "barrier_by_ωB97M-V_kJ_per_mol": 55.4, "log10_of_the_rate_per_second_in_pure_water": {"ωB97M-V": 3.1, "PBE0-D3(BJ)": 4.5, "r²SCAN-D4": 5.5, "LC-ωPBE-D3(BJ)": 4.0, "CCSD(T)": 1.5, "ωB97M-V in C-PCM": 2.5}}, {"celsius": 80, "barrier_by_ωB97M-V_kJ_per_mol": 65.9, "log10_of_the_rate_per_second_in_pure_water": {"ωB97M-V": 3.1, "PBE0-D3(BJ)": 4.4, "r²SCAN-D4": 5.2, "LC-ωPBE-D3(BJ)": 3.9, "CCSD(T)": 1.8, "ωB97M-V in C-PCM": 2.6}}, {"celsius": 160, "barrier_by_ωB97M-V_kJ_per_mol": 81.1, "log10_of_the_rate_per_second_in_pure_water": {"ωB97M-V": 3.2, "PBE0-D3(BJ)": 4.2, "r²SCAN-D4": 4.8, "LC-ωPBE-D3(BJ)": 3.8, "CCSD(T)": 2.1, "ωB97M-V in C-PCM": 2.7}}], "another_path": {"mechanism": "associative: the centre takes a new group, and the bond breaks afterwards", "points": ["the reactants' complex", "saddle 1", "intermediate 1", "saddle 2", "intermediate 2", {"point": "saddle 4", "what": "Between the two ends of its descents, H18 moves from O9 to O5.", "unstable_mode_per_cm": "566i", "that_mode_mostly_changes": ["O5–H18", "O9–H18"], "free_energy_at_25_C_kJ_per_mol": {"ωB97M-V": 54.7, "PBE0-D3(BJ)": 46.2, "r²SCAN-D4": 40.8, "LC-ωPBE-D3(BJ)": 49.4, "CCSD(T)": 63.9, "ωB97M-V in C-PCM": 59.9}, "energy_without_thermal_terms_by_ωB97M-V_kJ_per_mol": 3.7, "note": "By ωB97M-V, with the thermal terms, it lies under a neighbouring minimum, and so is no barrier from that side.", "centre": "B6", "centre's_charge": 0.9, "centre's_neighbours": [{"atoms": "B6–O5", "group": "O(Si), which leaves", "length_ang": 1.578, "bond_order": 0.58, "charge": -0.84, "hydrogen_bonds_accepted": 1}, {"atoms": "B6–O7", "group": "OH", "length_ang": 1.457, "bond_order": 0.8, "charge": -0.78, "hydrogen_bonds_accepted": 1, "angle_from_the_leaving_atom": 109}, {"atoms": "B6–O8", "group": "OH", "length_ang": 1.439, "bond_order": 0.86, "charge": -0.81, "hydrogen_bonds_accepted": 0, "angle_from_the_leaving_atom": 108}, {"atoms": "B6–O10", "group": "OH", "length_ang": 1.46, "bond_order": 0.79, "charge": -0.77, "hydrogen_bonds_accepted": 1, "angle_from_the_leaving_atom": 104}], "other_changing_bonds": [{"atoms": "O5–H18", "length_ang": 1.221, "bond_order": 0.39}, {"atoms": "O9–H18", "length_ang": 1.193, "bond_order": 0.43}]}, {"point": "intermediate 3", "what": "an adduct", "molecules": "BSiH₇O₇ + 3 H₂O", "free_energy_at_25_C_kJ_per_mol": {"ωB97M-V": 55.4, "PBE0-D3(BJ)": 50.4, "r²SCAN-D4": 46.7, "LC-ωPBE-D3(BJ)": 53.0, "CCSD(T)": 62.6, "ωB97M-V in C-PCM": 54.6}, "energy_without_thermal_terms_by_ωB97M-V_kJ_per_mol": -1.1, "centre": "B6", "centre's_charge": 0.91, "centre's_neighbours": [{"atoms": "B6–O5", "group": "OH(Si), which leaves", "length_ang": 1.653, "bond_order": 0.5, "charge": -0.79, "hydrogen_bonds_accepted": 0}, {"atoms": "B6–O7", "group": "OH", "length_ang": 1.424, "bond_order": 0.89, "charge": -0.8, "hydrogen_bonds_accepted": 0, "angle_from_the_leaving_atom": 106}, {"atoms": "B6–O8", "group": "OH", "length_ang": 1.447, "bond_order": 0.81, "charge": -0.76, "hydrogen_bonds_accepted": 1, "angle_from_the_leaving_atom": 102}, {"atoms": "B6–O12", "group": "OH", "length_ang": 1.441, "bond_order": 0.83, "charge": -0.76, "hydrogen_bonds_accepted": 1, "angle_from_the_leaving_atom": 106}]}, {"point": "saddle 5", "what": "Between the two ends of its descents, B6–O5 breaks.", "unstable_mode_per_cm": "149i", "that_mode_mostly_changes": ["O5–B6"], "free_energy_at_25_C_kJ_per_mol": {"ωB97M-V": 56.0, "PBE0-D3(BJ)": 51.6, "r²SCAN-D4": 48.1, "LC-ωPBE-D3(BJ)": 54.2, "CCSD(T)": 63.7, "ωB97M-V in C-PCM": 54.9}, "energy_without_thermal_terms_by_ωB97M-V_kJ_per_mol": -0.7, "centre": "B6", "centre's_charge": 0.92, "centre's_neighbours": [{"atoms": "B6–O5", "group": "OH(Si), which leaves", "length_ang": 1.701, "bond_order": 0.46, "charge": -0.8, "hydrogen_bonds_accepted": 0}, {"atoms": "B6–O7", "group": "OH", "length_ang": 1.419, "bond_order": 0.9, "charge": -0.79, "hydrogen_bonds_accepted": 0, "angle_from_the_leaving_atom": 104}, {"atoms": "B6–O8", "group": "OH", "length_ang": 1.442, "bond_order": 0.82, "charge": -0.76, "hydrogen_bonds_accepted": 1, "angle_from_the_leaving_atom": 103}, {"atoms": "B6–O12", "group": "OH", "length_ang": 1.432, "bond_order": 0.85, "charge": -0.76, "hydrogen_bonds_accepted": 1, "angle_from_the_leaving_atom": 106}]}, "the products' complex"], "barrier_at_25_C_kJ_per_mol": {"ωB97M-V": 56.0, "PBE0-D3(BJ)": 51.6, "r²SCAN-D4": 48.1, "LC-ωPBE-D3(BJ)": 54.2, "CCSD(T)": 63.9, "ωB97M-V in C-PCM": 59.9}}, "net_reaction": {"about": "That bond's reaction with the neutral reagent, between separate molecules in the continuum with no explicit water, each at 1 mol/L but for water, which is pure. Against eight measured equilibria, ωB97M-V's net reactions are 28 kJ/mol (109%) too favourable for the four in which HF replaces a borate's OH, and 6 (47%) off on average for the rest.", "smiles": "O + OB(O)O[Si](O)(O)O >> OB(O)O + O[Si](O)(O)O", "free_energy_at_25_C_kJ_per_mol": {"ωB97M-V": -10.5, "PBE0-D3(BJ)": -11.5, "r²SCAN-D4": -11.2, "LC-ωPBE-D3(BJ)": -10.7, "CCSD(T)": -9.6, "ωB97M-V in C-PCM": -9.5}, "energy_without_thermal_terms_by_ωB97M-V_kJ_per_mol": 4.2}, "other_saddles_or_held_points": {"about": "These are the structures' own B3LYP-D4 energies, with no thermal terms, above the reactants' complex. None is on the paths above.", "list": [{"between": ["the products' complex", "intermediate 1"], "is_a_saddle": true, "energy_kJ_per_mol": 65.8, "changing_bonds_ang": ["O–H 1.20", "O–H 1.49", "O–H 1.22", "O–H 1.04"]}]}, "starts_in_the_search": 9921, "series": ["B–OSi(OH)₃, with OH or F on the centre, in which what changes is the number of F groups on the centre", "B(OH)₂ bound to a bridge, in which what changes is the group that leaves", "B(OH)₂–OSi(OH)₃ with each etchant"], "structures_ang": {"the separate cluster": ["O 2.422 1.452 0.560", "B 1.533 0.458 0.258", "O 1.956 -0.838 0.142", "O 0.203 0.745 0.060", "Si -1.135 -0.137 -0.262", "O -1.400 -1.011 1.094", "O -0.992 -1.056 -1.603", "O -2.360 0.864 -0.652", "H 2.009 2.328 0.617", "H 2.907 -0.954 0.293", "H -2.158 -1.614 1.121", "H -0.351 -1.783 -1.606", "H -2.633 1.546 -0.021"], "the reactants' complex": ["O -2.817 -0.363 1.004", "Si -1.605 0.100 0.018", "O -1.072 1.568 0.489", "O -2.232 0.065 -1.482", "O -0.343 -0.948 0.058", "B 0.742 -1.352 0.783", "O 0.776 -1.466 2.140", "O 1.868 -1.671 0.047", "O -1.592 -0.851 3.414", "O 1.273 2.391 -0.525", "O -0.374 0.337 -3.407", "O 2.012 0.198 -2.014", "H -1.921 -1.583 3.960", "H 1.935 2.534 0.168", "H -1.587 0.182 -2.231", "H 1.623 1.641 -1.065", "H 2.624 -1.947 0.587", "H -1.525 -0.093 4.018", "H 2.066 -0.535 -1.359", "H -0.065 -1.244 2.604", "H -0.200 1.890 0.130", "H 0.502 0.281 -2.956", "H -2.544 -0.532 1.936", "H 2.848 0.181 -2.505", "H -0.392 1.218 -3.811"], "saddle 1": ["O -0.561 -1.684 0.877", "Si -1.575 -0.897 -0.154", "O -3.111 -1.236 0.280", "O -1.450 -1.450 -1.682", "O -1.307 0.698 -0.047", "B -0.413 1.746 -0.266", "O -0.708 2.990 0.293", "O 0.267 1.758 -1.496", "O 1.954 -1.245 -0.094", "O -0.160 0.039 3.092", "O 0.992 -0.623 -2.574", "O 1.110 1.214 0.927", "H 0.394 -1.670 0.618", "H -3.427 -0.950 1.149", "H -0.606 -1.244 -2.153", "H -1.287 2.915 1.065", "H 0.777 2.568 -1.638", "H 1.830 -1.156 -1.068", "H 2.773 -1.743 0.043", "H 0.735 0.916 1.790", "H -0.342 -0.711 2.487", "H 0.834 0.324 -2.340", "H 1.337 -0.637 -3.480", "H 0.389 -0.332 3.799", "H 1.553 0.410 0.573"], "intermediate 1": ["O -0.945 -1.730 1.147", "Si -1.568 -0.984 -0.190", "O -3.189 -1.228 -0.102", "O -1.042 -1.664 -1.577", "O -1.194 0.566 -0.065", "B -0.181 1.582 0.023", "O -0.721 2.732 0.697", "O 0.409 1.829 -1.285", "O 2.417 -0.888 -0.119", "O 0.084 -0.101 3.104", "O 1.174 -0.421 -2.498", "O 1.013 1.059 0.938", "H -1.083 -2.681 1.266", "H -3.729 -1.004 -0.874", "H -0.228 -1.284 -1.995", "H -0.084 3.457 0.747", "H 1.035 2.567 -1.276", "H 2.098 -0.871 -1.052", "H 2.102 -1.731 0.242", "H 0.687 0.718 1.829", "H -0.615 0.389 3.564", "H 0.941 0.497 -2.185", "H 1.442 -0.350 -3.426", "H -0.385 -0.772 2.556", "H 1.563 0.312 0.531"], "saddle 2": ["O 3.502 -0.497 0.802", "Si 1.986 -0.050 0.364", "O 2.006 0.615 -1.162", "O 1.606 1.073 1.484", "O 0.993 -1.294 0.256", "B -0.380 -1.792 0.349", "O -0.400 -3.216 0.632", "O -1.203 -1.012 1.296", "O -0.415 0.362 -2.282", "O -1.731 2.371 -1.230", "O -1.050 1.628 1.289", "O -1.004 -1.611 -1.017", "H 3.971 -1.134 0.244", "H 2.537 1.413 -1.310", "H 0.673 1.403 1.481", "H 0.076 -3.415 1.450", "H -1.056 -1.306 2.206", "H -0.954 1.142 -1.932", "H 0.523 0.539 -2.002", "H -1.570 2.170 -0.272", "H -2.692 2.314 -1.349", "H -1.509 2.004 2.055", "H -1.212 0.639 1.320", "H -1.963 -1.751 -1.006", "H -0.734 -0.594 -1.665"], "intermediate 2": ["O 3.519 -0.525 0.681", "Si 1.980 -0.060 0.361", "O 2.030 0.589 -1.168", "O 1.580 1.077 1.464", "O 0.977 -1.297 0.284", "B -0.404 -1.788 0.367", "O -0.430 -3.188 0.755", "O -1.250 -1.032 1.303", "O -0.379 0.393 -2.289", "O -1.668 2.377 -1.236", "O -1.085 1.605 1.288", "O -0.984 -1.593 -1.016", "H 3.730 -0.838 1.573", "H 2.555 1.391 -1.314", "H 0.639 1.382 1.473", "H 0.222 -3.695 0.252", "H -1.084 -1.317 2.212", "H -0.915 1.182 -1.927", "H 0.565 0.549 -2.002", "H -1.543 2.164 -0.274", "H -2.625 2.342 -1.390", "H -1.550 1.985 2.049", "H -1.253 0.616 1.320", "H -1.928 -1.807 -1.050", "H -0.699 -0.512 -1.715"], "saddle 3": ["O 2.099 -1.699 -1.166", "Si 1.432 -1.294 0.266", "O 2.512 -1.378 1.491", "O 0.244 -2.292 0.751", "O 0.855 0.253 0.086", "B 0.523 1.001 -1.259", "O 1.576 0.685 -2.228", "O 0.389 2.402 -0.953", "O -0.248 1.249 1.990", "O -0.740 0.429 -1.697", "O -2.078 -1.369 -0.265", "O -2.517 -0.002 2.041", "H 2.056 -0.934 -1.800", "H 3.390 -0.991 1.360", "H -0.657 -2.105 0.383", "H -0.990 0.732 -2.581", "H 1.230 2.803 -0.691", "H 0.309 0.777 1.040", "H -0.385 2.196 1.820", "H 2.348 1.261 -2.124", "H -3.299 0.568 1.972", "H -2.714 -1.890 -0.778", "H -1.676 -0.703 -0.891", "H -2.488 -0.517 1.195", "H -1.172 0.819 2.037"], "the products' complex": ["O -0.173 2.183 0.394", "Si -1.580 1.330 0.486", "O -2.776 2.443 0.477", "O -1.716 0.431 1.834", "O -1.544 0.405 -0.860", "B 1.801 0.525 -2.041", "O 2.017 1.047 -0.785", "O 0.569 0.349 -2.606", "O -1.549 -2.213 -0.506", "O 2.931 0.162 -2.736", "O 2.374 -1.027 1.107", "O -0.138 -1.754 1.809", "H 0.017 2.868 1.052", "H -3.687 2.159 0.643", "H -1.138 -0.374 1.915", "H 2.729 -0.243 -3.592", "H -0.195 0.479 -1.996", "H -1.623 -0.590 -0.758", "H -2.417 -2.597 -0.305", "H 1.227 1.459 -0.363", "H -0.098 -2.345 2.576", "H 2.318 -0.286 0.465", "H 2.902 -0.683 1.843", "H 0.802 -1.506 1.596", "H -1.055 -2.224 0.349"], "saddle 4": ["O 2.204 -1.659 -1.210", "Si 1.507 -1.305 0.223", "O 2.572 -1.405 1.459", "O 0.333 -2.341 0.658", "O 0.906 0.235 0.077", "B 0.566 0.994 -1.265", "O 1.640 0.755 -2.219", "O 0.455 2.397 -0.966", "O -0.154 1.188 2.025", "O -0.665 0.353 -1.720", "O -2.024 -1.378 -0.239", "O -2.505 0.110 1.979", "H 2.158 -0.881 -1.825", "H 3.444 -0.997 1.351", "H -0.580 -2.135 0.330", "H -0.989 0.741 -2.544", "H -0.341 2.590 -0.451", "H 0.381 0.743 1.056", "H -0.204 2.156 1.944", "H 2.385 1.355 -2.067", "H -3.235 0.729 1.824", "H -2.671 -1.897 -0.739", "H -1.618 -0.728 -0.879", "H -2.454 -0.451 1.163", "H -1.111 0.833 2.033"], "intermediate 3": ["O 2.288 1.910 -1.124", "Si 0.873 1.659 -0.356", "O 1.299 1.480 1.195", "O -0.215 2.832 -0.641", "O 0.135 0.257 -0.917", "B -1.476 -0.007 -1.177", "O -1.561 -1.113 -2.071", "O -1.961 -0.216 0.171", "O 1.374 -1.907 -0.601", "O 1.174 -2.284 2.051", "O -0.483 -0.122 2.397", "O -1.999 1.203 -1.759", "H 2.274 2.203 -2.048", "H 0.670 0.968 1.770", "H -1.027 2.484 -1.094", "H 0.666 -0.641 -0.809", "H -2.921 -0.337 0.192", "H 2.307 -1.832 -0.859", "H -1.355 -1.950 -1.631", "H 1.375 -2.083 0.382", "H 2.001 -2.115 2.528", "H -0.991 0.107 3.190", "H -1.134 -0.178 1.645", "H -1.896 1.211 -2.722", "H 0.582 -1.530 2.288"], "saddle 5": ["O 2.272 1.947 -1.080", "Si 0.847 1.658 -0.342", "O 1.248 1.501 1.220", "O -0.260 2.811 -0.647", "O 0.148 0.247 -0.914", "B -1.507 -0.045 -1.178", "O -1.526 -1.186 -2.022", "O -2.019 -0.213 0.159", "O 1.441 -1.912 -0.625", "O 1.200 -2.315 2.026", "O -0.493 -0.181 2.368", "O -2.011 1.141 -1.804", "H 2.270 2.230 -2.007", "H 0.633 0.956 1.779", "H -1.053 2.455 -1.123", "H 0.693 -0.632 -0.823", "H -2.865 0.242 0.273", "H 2.375 -1.817 -0.867", "H -1.385 -2.007 -1.529", "H 1.431 -2.099 0.355", "H 2.014 -2.134 2.521", "H -1.009 0.021 3.163", "H -1.139 -0.217 1.611", "H -1.897 1.119 -2.766", "H 0.591 -1.570 2.253"]}, "run_times": ["search by a learned potential (OrbMol-v2) plus a model of solvation (25 atoms): 768 s on 32 vCPUs (AMD EPYC).", "convergence of saddles, with the descents to their ends, by B3LYP-D4 in C-PCM water, in PySCF, 6 runs (25 atoms): 311 to 675 s each on 8 vCPUs (AMD EPYC, Intel Xeon).", "relaxation of the lowest candidates by B3LYP-D4 in C-PCM water, in PySCF, 5 runs (25 atoms): 292 to 370 s each on 8 vCPUs (AMD EPYC, Intel Xeon).", "vibrations by B3LYP-D4 in C-PCM water, in PySCF, 11 runs (13 to 25 atoms): 165 to 1,256 s each on 16 vCPUs (AMD EPYC).", "search by a learned potential (OrbMol-v2) plus a model of solvation, 2 runs (12 to 13 atoms): 172 to 287 s each on 16 vCPUs (AMD EPYC).", "relaxation of the lowest candidates by B3LYP-D4 in C-PCM water, in PySCF, 5 runs (3 to 13 atoms): 17 to 233 s each on 4 vCPUs (AMD EPYC).", "vibrations by B3LYP-D4 in C-PCM water, in PySCF, 4 runs (3 to 12 atoms): 7 to 235 s each on 4 vCPUs (AMD EPYC, Intel Xeon).", "search by a learned potential (OrbMol-v2) plus a model of solvation, 3 runs (3 to 9 atoms): 10 to 208 s each on 4 vCPUs (AMD EPYC).", "def2-TZVPD single points in PySCF, in four functionals in SMD water, and in ωB97M-V also in C-PCM and a vacuum, 15 runs (3 to 25 atoms): 18 to 843 s each on 4 vCPUs (AMD EPYC, Intel Xeon)."]}